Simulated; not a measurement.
{"formula": "CeVSb3", "space_group": "Pbcm", "property": "plasma frequency and Fermi velocity", "method": {"name": "r²SCAN+rVV10", "program": "The DFT code and BoltzTraP2 26.3.1", "known_error": "In our tests on 28 metals, its plasma frequencies missed the measured ones by 13% in the median and were mostly too high, most of all in the magnets Fe and FeSn, at 1.7 and 2.6 times the measured."}, "notes": ["BoltzTraP2 interpolated the bands from 12602 irreducible k-points. The sums over the Fermi surface are at 300 K, without spin–orbit coupling. The plasma frequency is Drude's, unscreened. All electrons are taken to have one mean free path λ, which isn't calculated. Correlations that make electrons heavier are left out.", "These are the figures of the magnetic order that is given, and can change much with that order.", "Where Ce's 4f states lie at the Fermi level, their correlation can make the real velocity and plasma frequency far lower.", "The remaining notes are on the crystal's structure and ground state.", "r²SCAN leaves the 4f electron of trivalent Ce at the Fermi level, which can make an insulator a metal. A partly filled 4f shell has several states in r²SCAN, and a calculation can end in one that is up to 0.1 eV per atom above the lowest.", "r²SCAN+rVV10 can give a metal moments that are too large, or that the real one lacks, and can choose the wrong order."], "caution": "The crystal's structure or ground state is in some doubt; see the notes after the results.", "values": {"plasma_frequency_eV": 2.5, "rms_fermi_velocity_1e5_m_per_s": 3.47, "resistivity_times_mean_free_path_1e-16_ohm_m2": 34.1, "lowest_plasma_frequency_eV": 0.68, "highest_plasma_frequency_eV": 3.06, "resistivity_times_mean_free_path_along_best_axis_1e-16_ohm_m2": 23.2, "resistivity_times_mean_free_path_along_worst_axis_1e-16_ohm_m2": 214, "spin_polarisation_of_current_percent": -14}, "structure": {"cell": {"a": 13.117, "b": 6.287, "c": 6.096}, "sites": [["Ce", "4d", 0.1907, 0.0012, 0.25], ["V", "4c", 0.5981, 0.25, 0], ["Sb", "4c", 0.9985, 0.25, 0], ["Sb", "4d", 0.278, 0.4894, 0.25], ["Sb", "4d", 0.4362, 0.1064, 0.25]], "relaxed_in": "r²SCAN+rVV10", "starting_structure": "a calculated one from the Open Quantum Materials Database"}, "ground_state": {"method": "r²SCAN+rVV10", "program": "dft", "energy_above_hull_meV_per_atom": 0, "magnetic_order": "ferrimagnetic", "kind_of_order_is_decided_in_this_method": false}, "notes_on_the_results": {"notes": ["The plasma frequency is 3.06 eV along b, 2.99 along c and 0.68 along a, with a root mean square of 2.50.", "The resistivity times λ is 23.2 × 10⁻¹⁶ Ω m² along b, 25.0 along c and 214 along a, with a harmonic mean of 34.1.", "The mean plasma frequency is 1.64 eV for the majority spin and 1.89 eV for the minority spin, which add in squares. In these sums the two spins have 0.29 and 0.21 states per eV and atom, with root-mean-square velocities of 2.98 and 4.04 × 10⁵ m/s. With one relaxation time, the current's spin polarisation is 14%, in favour of the minority spin.", "The remaining notes are on the crystal's structure and ground state.", "The magnetic order is undecided, since the lowest states are too close to rank with confidence."]}, "run_times": {"this_property": ["r²SCAN+rVV10 single point with band energies, 50 runs (20 atoms, 180 k-points, spin-polarised): from 5.2 min (bands at 76 k-points) to 12 min (bands at 320 k-points) on 16 vCPUs, summing to 7.3 h.", "BoltzTraP2, band interpolation and Boltzmann transport, 4 runs (20 atoms): from 4 s (23 bands, 76 irreducible k-points) to 14 s (24 bands, 1,542 irreducible k-points) on 4 vCPUs (AMD EPYC), summing to 27 s.", "BoltzTraP2, band interpolation and Boltzmann transport, 2 runs (20 atoms, 24 bands): 63 s (4,411 irreducible k-points) and 7.9 min (12,602 irreducible k-points) on 32 vCPUs.", "Together these used 121 vCPU-hours."]}}